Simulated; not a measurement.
{"formula": "TlBe2F5", "space_group": "C2/c", "property": "infrared spectrum", "method": {"name": "r²SCAN, from the harmonic vibrations at Γ and the Born charges", "program": "dft", "known_error": "In our tests of r²SCAN on 200 measured infrared and Raman lines of 41 crystals, half of the frequencies were within 1.6% and nine in ten within 7%, soft ones worst, but no intensity was compared with a measurement."}, "notes": ["By symmetry, the optical modes are 10Ag + 11Bg, seen in Raman spectra alone; and 12Au + 12Bu, seen in infrared spectra alone.", "Only a few kinds of bond are examined in naming a mode's motion, so it may also stretch others.", "The lines are at their harmonic, transverse frequencies, and a negative one is imaginary. Stability away from Γ wasn't calculated. Intensities are areas, averaged over directions and for a mole of the formula as it's written. A relative one has the largest as 100, and is null where symmetry forbids the line. Brackets give the direction of the field that is absorbed. Only the main shares of the kinetic energy are given.", "The values leave out spin–orbit coupling.", "The remaining notes are on the crystal's structure and ground state.", "Without spin–orbit coupling, the gap in r²SCAN of a halide of Tl or Pb is typically about 10% too narrow.", "With spin–orbit coupling a gap in r²SCAN is usually too narrow, so it needn't be nearer the real one than the gap without."], "caution": "Some of these results are doubtful; see the notes after them.", "values": {"infrared_active_lines": 24, "strongest_line_cm-1": null, "as_calculated_for_the_unstable_structure": {"strongest_line_cm-1": 892, "its_intensity_km_per_mol": 1141, "total_intensity_km_per_mol": 3333, "highest_polar_longitudinal_frequency_cm-1": 1015, "lines": [{"frequency_cm-1": -35, "symmetry": "Bu (⊥ b)", "relative_intensity": 0, "raman_active": false, "kinetic_energy": "F 89%"}, {"frequency_cm-1": -5, "symmetry": "Bg", "relative_intensity": null, "raman_active": true, "kinetic_energy": "F 92%"}, {"frequency_cm-1": 13, "symmetry": "Au (∥ b)", "relative_intensity": 0, "raman_active": false, "kinetic_energy": "Tl 57%, F 43%"}, {"frequency_cm-1": 33, "symmetry": "Bu (⊥ b)", "relative_intensity": 0, "raman_active": false, "kinetic_energy": "Tl 91%"}, {"frequency_cm-1": 38, "symmetry": "Ag", "relative_intensity": null, "raman_active": true, "kinetic_energy": "F 89%"}, {"frequency_cm-1": 40, "symmetry": "Au (∥ b)", "relative_intensity": 0, "raman_active": false, "kinetic_energy": "F 51%, Tl 46%"}, {"frequency_cm-1": 50, "symmetry": "Bu (⊥ b)", "relative_intensity": 5, "raman_active": false, "kinetic_energy": "F 56%, Tl 35%"}, {"frequency_cm-1": 52, "symmetry": "Au (∥ b)", "relative_intensity": 0, "raman_active": false, "kinetic_energy": "Tl 92%"}, {"frequency_cm-1": 53, "symmetry": "Au (∥ b)", "relative_intensity": 5, "raman_active": false, "kinetic_energy": "F 53%, Tl 41%"}, {"frequency_cm-1": 62, "symmetry": "Bu (⊥ b)", "relative_intensity": 2, "raman_active": false, "kinetic_energy": "F 56%, Tl 35%"}, {"frequency_cm-1": 69, "symmetry": "Bg", "relative_intensity": null, "raman_active": true, "kinetic_energy": "F 84%, Be 16%"}, {"frequency_cm-1": 90, "symmetry": "Bg", "relative_intensity": null, "raman_active": true, "kinetic_energy": "F 91%"}, {"frequency_cm-1": 92, "symmetry": "Ag", "relative_intensity": null, "raman_active": true, "kinetic_energy": "F 94%"}, {"frequency_cm-1": 170, "symmetry": "Bu (⊥ b)", "relative_intensity": 0, "raman_active": false, "kinetic_energy": "F 98%"}, {"frequency_cm-1": 178, "symmetry": "Au (∥ b)", "relative_intensity": 0, "raman_active": false, "kinetic_energy": "F 99%"}, {"frequency_cm-1": 196, "symmetry": "Bg", "relative_intensity": null, "raman_active": true, "kinetic_energy": "F 99%"}, {"frequency_cm-1": 203, "symmetry": "Ag", "relative_intensity": null, "raman_active": true, "kinetic_energy": "F 99%"}, {"frequency_cm-1": 238, "symmetry": "Au (∥ b)", "relative_intensity": 0, "raman_active": false, "kinetic_energy": "F 94%"}, {"frequency_cm-1": 241, "symmetry": "Ag", "relative_intensity": null, "raman_active": true, "kinetic_energy": "F 94%"}, {"frequency_cm-1": 283, "symmetry": "Au (∥ b)", "relative_intensity": 2, "raman_active": false, "kinetic_energy": "F 98%"}, {"frequency_cm-1": 287, "symmetry": "Ag", "relative_intensity": null, "raman_active": true, "kinetic_energy": "F 98%"}, {"frequency_cm-1": 291, "symmetry": "Bu (⊥ b)", "relative_intensity": 3, "raman_active": false, "kinetic_energy": "F 96%"}, {"frequency_cm-1": 295, "symmetry": "Bg", "relative_intensity": null, "raman_active": true, "kinetic_energy": "F 97%"}, {"frequency_cm-1": 377, "symmetry": "Au (∥ b)", "relative_intensity": 0, "raman_active": false, "kinetic_energy": "F 85%"}, {"frequency_cm-1": 377, "symmetry": "Ag", "relative_intensity": null, "raman_active": true, "kinetic_energy": "F 85%, Be 15%"}, {"frequency_cm-1": 384, "symmetry": "Bu (⊥ b)", "relative_intensity": 3, "raman_active": false, "kinetic_energy": "F 92%"}, {"frequency_cm-1": 390, "symmetry": "Bg", "relative_intensity": null, "raman_active": true, "kinetic_energy": "F 94%"}, {"frequency_cm-1": 427, "symmetry": "Au (∥ b)", "relative_intensity": 9, "raman_active": false, "kinetic_energy": "F 78%, Be 22%"}, {"frequency_cm-1": 428, "symmetry": "Ag", "relative_intensity": null, "raman_active": true, "kinetic_energy": "F 78%, Be 22%"}, {"frequency_cm-1": 433, "symmetry": "Bu (⊥ b)", "relative_intensity": 8, "raman_active": false, "kinetic_energy": "F 78%, Be 22%"}, {"frequency_cm-1": 434, "symmetry": "Bg", "relative_intensity": null, "raman_active": true, "kinetic_energy": "F 78%, Be 22%"}, {"frequency_cm-1": 649, "symmetry": "Bu (⊥ b)", "relative_intensity": 0, "raman_active": false, "kinetic_energy": "F 99%"}, {"frequency_cm-1": 650, "symmetry": "Bg", "relative_intensity": null, "raman_active": true, "kinetic_energy": "F 99%", "motion": "stretches Be–F"}, {"frequency_cm-1": 712, "symmetry": "Au (∥ b)", "relative_intensity": 67, "raman_active": false, "kinetic_energy": "Be 63%, F 37%", "motion": "stretches Be–F"}, {"frequency_cm-1": 712, "symmetry": "Ag", "relative_intensity": null, "raman_active": true, "kinetic_energy": "Be 63%, F 37%", "motion": "stretches Be–F"}, {"frequency_cm-1": 722, "symmetry": "Bu (⊥ b)", "relative_intensity": 64, "raman_active": false, "kinetic_energy": "Be 61%, F 39%", "motion": "stretches Be–F"}, {"frequency_cm-1": 722, "symmetry": "Bg", "relative_intensity": null, "raman_active": true, "kinetic_energy": "Be 61%, F 39%", "motion": "stretches Be–F"}, {"frequency_cm-1": 773, "symmetry": "Au (∥ b)", "relative_intensity": 8, "raman_active": false, "kinetic_energy": "Be 95%", "motion": "stretches Be–F"}, {"frequency_cm-1": 773, "symmetry": "Ag", "relative_intensity": null, "raman_active": true, "kinetic_energy": "Be 95%", "motion": "stretches Be–F"}, {"frequency_cm-1": 774, "symmetry": "Bu (⊥ b)", "relative_intensity": 11, "raman_active": false, "kinetic_energy": "Be 94%", "motion": "stretches Be–F"}, {"frequency_cm-1": 775, "symmetry": "Bg", "relative_intensity": null, "raman_active": true, "kinetic_energy": "Be 94%", "motion": "stretches Be–F"}, {"frequency_cm-1": 892, "symmetry": "Bu (⊥ b)", "relative_intensity": 100, "raman_active": false, "kinetic_energy": "Be 78%, F 22%", "motion": "stretches Be–F"}, {"frequency_cm-1": 951, "symmetry": "Au (∥ b)", "relative_intensity": 0, "raman_active": false, "kinetic_energy": "Be 79%, F 21%", "motion": "stretches Be–F"}, {"frequency_cm-1": 952, "symmetry": "Ag", "relative_intensity": null, "raman_active": true, "kinetic_energy": "Be 79%, F 21%", "motion": "stretches Be–F"}, {"frequency_cm-1": 1017, "symmetry": "Bg", "relative_intensity": null, "raman_active": true, "kinetic_energy": "Be 78%, F 22%", "motion": "stretches Be–F"}]}}, "structure": {"cell": {"a": 8.053, "b": 4.634, "c": 12.253, "beta": 91.19}, "sites": [["Tl", "4a", 0, 0, 0], ["Be", "8f", 0.1675, 0.4791, 0.2034], ["F", "4e", 0, 0.5907, 0.25], ["F", "8f", 0.1701, 0.4948, 0.5815], ["F", "8f", 0.1892, 0.1564, 0.2398]], "relaxed_in": "r²SCAN", "starting_structure": "a calculated one from the Materials Project"}, "ground_state": {"method": "r²SCAN", "program": "dft", "energy_above_hull_meV_per_atom": 3, "magnetic_order": "none"}, "notes_on_the_results": {"notes": ["No line or strength counts as a value, since the structure is unstable.", "The Born charges, as means over directions and each element's atoms, are 1.60 for Tl, 1.89 for Be and −1.08 for F. A line's dipole needn't follow from the mean Born charges, since their principal values run from 1.13 to 1.86 for Tl and from −1.55 to −0.72 for F.", "An imaginary frequency means that in r²SCAN the crystal would distort along that vibration. Moving the atoms along the vibration at 35i cm⁻¹ would lower the space group to Cc.", "The remaining notes are on the crystal's structure and ground state.", "The crystal's relaxation began in space group P2/c with 32 atoms in the primitive cell, and ended within 0.03 Å of the higher symmetry of space group C2/c."]}, "run_times": {"this_property": ["r²SCAN DFPT Γ-point phonons, permittivity and Born charges with their ground state (16 atoms, 50 k-points, further k-points of its own for the field's response): 52 s on 16 vCPUs (Intel Xeon)."]}}